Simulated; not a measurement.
{"formula": "La4Rh3Pt", "space_group": "Pmm2", "property": "plasma frequency and Fermi velocity", "method": {"name": "r²SCAN", "program": "The DFT code and BoltzTraP2 26.3.1", "known_error": "In our tests on 28 metals, its plasma frequencies missed the measured ones by 13% in the median and were mostly too high, most of all in the magnets Fe and FeSn, at 1.7 and 2.6 times the measured."}, "notes": ["BoltzTraP2 interpolated the bands from 477 irreducible k-points. The sums over the Fermi surface are at 300 K, without spin–orbit coupling. The plasma frequency is Drude's, unscreened. All electrons are taken to have one mean free path λ, which isn't calculated. Correlations that make electrons heavier are left out."], "structure": {"cell": {"a": 3.997, "b": 4.255, "c": 11.303}, "sites": [["La", "1a", 0, 0, 0], ["La", "1b", 0, 0.5, 0.2816], ["La", "1c", 0.5, 0, 0.5024], ["La", "1d", 0.5, 0.5, 0.7722], ["Rh", "1a", 0, 0, 0.7334], ["Rh", "1b", 0, 0.5, 0.5495], ["Rh", "1c", 0.5, 0, 0.2324], ["Pt", "1d", 0.5, 0.5, 0.0546]], "relaxed_in": "r²SCAN", "starting_structure": "a calculated one from the Alexandria database"}, "values": {"plasma_frequency_eV": 3.58, "rms_fermi_velocity_1e5_m_per_s": 5.33, "resistivity_times_mean_free_path_1e-16_ohm_m2": 21.5, "lowest_plasma_frequency_eV": 3.4, "highest_plasma_frequency_eV": 3.85, "resistivity_times_mean_free_path_along_best_axis_1e-16_ohm_m2": 19.0, "resistivity_times_mean_free_path_along_worst_axis_1e-16_ohm_m2": 23.3}, "ground_state": {"method": "r²SCAN", "program": "dft", "energy_above_hull_meV_per_atom": 24, "magnetic_order": "none"}, "notes_on_the_results": {"notes": ["The plasma frequency is 3.85 eV along a, 3.49 along b and 3.40 along c, with a root mean square of 3.58. On their own k-mesh, these sums have 0.42 states per eV and atom at the Fermi level.", "The resistivity times λ is 19.0 × 10⁻¹⁶ Ω m² along a, 22.9 along b and 23.3 along c, with a harmonic mean of 21.5."]}, "run_times": {"this_property": ["r²SCAN single point with band energies (8 atoms, 240 k-points, bands at 80 k-points): 24 s on 4 vCPUs (AMD EPYC).", "r²SCAN single point with band energies, 4 runs (8 atoms, 240 k-points): from 14 s (bands at 198 k-points) to 33 s (bands at 320 k-points) on 16 vCPUs (AMD EPYC), summing to 96 s.", "BoltzTraP2, band interpolation and Boltzmann transport, 3 runs (8 atoms, 7 bands): from 3 s (80 irreducible k-points) to 4 s (477 irreducible k-points) on 4 vCPUs (AMD EPYC), summing to 11 s.", "Together these used 28 vCPU-minutes."]}}